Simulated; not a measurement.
{"formula": "CaFe2Ga3", "space_group": "Cmcm", "property": "magnetocrystalline anisotropy and orbital moments", "method": {"name": "r²SCAN with spin–orbit coupling, in the projected form, by second variation, summed by tetrahedra, without the spins' canting", "program": "dft", "known_error": "On 20 ferromagnetic metals in our tests, given their measured structures and orders, it had the measured easy direction for 16 and the anisotropy constant within a factor of two for 10, but another order can reverse its sign. r²SCAN has no unique form for spins that can tilt. On 60 random magnets with small cells, in the DFT code but with smearing, older PAW data and coarser k-meshes, the spin–orbit part in its multicollinear form, which we trust less, differed from the projected form's by a median of 21%, and had the other sign for 6."}, "notes": ["The anisotropy is for 0 K, and includes the dipolar energy. We haven't tested the orbital moments against measurements.", "The remaining notes are on the crystal's structure and ground state.", "r²SCAN puts the magnetic metals Cr, Fe and Co too low in energy beside many of their compounds, so one that has been made can seem unstable, most of all where that element is among its competing phases.", "r²SCAN can give a metal moments that are too large, or that the real one lacks, and can choose the wrong order."], "values": {"anisotropy_constant_MJ_per_m3": 0.015, "anisotropy_energy_meV_per_magnetic_atom": 0.0048, "easy_axis": "a", "hard_axis": "b", "direction_is_clear_of_the_k_point_error": false, "orbital_moments_μB": {"spins along a": {"Fe": 0.056}, "spins along c": {"Fe": 0.064}}}, "structure": {"cell": {"a": 9.964, "b": 8.235, "c": 5.072}, "sites": [["Ca", "4c", 0, 0.1743, 0.25], ["Fe", "8e", 0.288, 0, 0], ["Ga", "4c", 0, 0.5586, 0.25], ["Ga", "8g", 0.1973, 0.7688, 0.25]], "relaxed_in": "r²SCAN", "starting_structure": "a calculated one from the Open Quantum Materials Database"}, "ground_state": {"method": "r²SCAN", "program": "dft", "energy_above_hull_meV_per_atom": 100, "magnetic_order": "antiferromagnetic"}, "notes_on_the_results": {"notes": ["In the calculated order, spins are parallel out to 2.54 Å, and opposed in all of the Fe–Fe pairs at 4.19 Å and in all at 4.23 Å. The real crystal's pattern can be another.", "Spin–orbit coupling is added to the collinear state by second variation. In r²SCAN the spin moments within atomic spheres are Fe ±2.60 μB.", "The easiest direction comes out as a. Spins along c cost 0.0048 meV per magnetic atom more, and along b, the hardest, 0.0774. The barrier between the first two is K = 0.015 MJ/m³, to within about 0.081 from the k-points and how they are summed. K is too near its error, so which direction is easier isn't settled.", "In meV per magnetic atom, the energy along c less that along a is made of +0.086 from spin–orbit coupling in second variation with smearing, −0.013 from removing the smearing and −0.068 from the dipolar fields between the atoms (without a sample's shape). Half the change in each element's spin–orbit energy is Ca −0.002, Fe +0.125, Ga −0.041. That splits what two elements cause together equally between them, and would add up to the first part if second order were exact.", "Orbital moments are means over a site's atoms, projected on orthogonalised (Löwdin) atomic orbitals, in second variation, and positive where parallel to the atom's spin.", "The dipolar part is summed over the spin density of the run without spin–orbit coupling. It leaves out each atom's field on itself, taking an atom to be all the points that lie nearest to it. With touching spheres as the atoms, it would be −0.065 meV per magnetic atom, in place of −0.068.", "In its projected form, r²SCAN sees the spin density only along the direction that is being tested, so a tilt of the spins away from that direction has no exchange field. Symmetry lets the spins cant when they lie along some of these directions. The projected form leaves out the energy of that canting, which can exceed the whole anisotropy, and reverse its sign.", "The finest k-mesh has 1,728 points. The directions' energies are summed on it by tetrahedra, which have no smearing but converge more slowly with the k-mesh. The density, the spin and orbital moments and the elements' shares have a Gaussian smearing of 0.1 eV. The PAW data and the cutoff, of 561 eV, are the defaults of the DFT code."]}, "run_times": {"this_property": ["r²SCAN single point (12 atoms, 216 k-points, spin-polarised): 2.0 min on 4 vCPUs (Intel Xeon).", "NumPy and SciPy, dipolar sum over the spin density: 10 s on 4 vCPUs (Intel Xeon).", "r²SCAN single point with force-theorem magnetic anisotropy, continued from the converged state (12 atoms, 216 k-points, 1,728-point k-mesh for the non-self-consistent bands, spin-polarised): 20 min on 4 vCPUs (Intel Xeon).", "Together these used 90 vCPU-minutes."]}}